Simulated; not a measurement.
{"title": "The residual resistivity of Al3Sc (L12) with Ti on sites of Sc, 12.0 for each 100 of all its sites, which is 48% of its Sc sites", "composition, at.%": {"Sc": 13.0, "Al": 75.0, "Ti": 12.0}, "the perfect crystal": "Al3Sc (L12), Pm-3m (221)", "series": ["The residual resistivity of Al3Sc (L12) with Ti on sites of Sc", "The residual resistivity of Al3Sc (L12) with defects, about 12 for each 100 of all the crystal's sites", "The residual resistivity of aluminides with Ti on sites of the other element, about 12 for each 100 of all the crystal's sites"], "method": "The Kubo–Greenwood formula, summed by our own script on the levels and velocities of plane-wave PAW DFT in VASP 6.6.1, in r²SCAN, PBEsol and LDA, all on structures that PBEsol relaxed at 400 eV on 2×2×2 k-points. Each method has one self-consistent run on each cell, on 8 other inequivalent k-points, at 400 eV, with a Gaussian smearing of 0.1 eV and the PBE PAW datasets Al, Sc_sv and Ti_pv. The runs have no spin, and no moments were tried. A periodic cell conducts perfectly by itself, so each one's conductivity, as a mean over directions, was summed with an added scattering rate η of 0.1 to 0.5 eV (a Lorentzian's half width), and fitted to 1/(ρ + aη) + cη. The result is the cells' mean ρ, and the extrapolation is our own. The atoms are at rest, so it leaves out phonons, as well as grain boundaries, surfaces, spin–orbit coupling and localisation beyond the cell.", "structures found by": "Three supercells of different shapes each had 52 Sc and 156 Al sites. In each, 25 random Sc atoms were replaced by Ti. Each cell was shaken and relaxed on the learned potential PET-MAD, and PBEsol then relaxed its atoms and its cell. The disorder is frozen in, and wasn't annealed. We didn't calculate whether the crystal would hold so much, or would hold it in this form, so a real film may instead have other defects, clusters or a second phase.", "our tests": "We compared about 680 of our results with about 3 defects for each 100 sites, in PBEsol, with the dilute limit by another method and program, which they needn't match exactly. In hosts with ample carriers, about 530 defects with no spin gave a median of 0.99 times that limit, with four fifths between 0.78 and 1.22 times, and all between 0.3 and 2.5. Another 70 weak scatterers, whose limit is under 5 µΩ·cm, gave 0.8 to 2.3 times, and 34 that were run with spin 0.2 to 1.9. In semimetals and other hosts with few carriers, 46 gave 0.1 to 3.3 times. That leaves out the cases that we call unresolved and ten whose guests lay in another place, and no larger amount was compared. The functionals share these errors, so their spread is no bound on them.", "lab check": "This method narrowly passed its lab check on crystals. r²SCAN (or PBEsol, for three with moments) was off by a factor of 1.32 on average, where our limit for passing is 1.35, against the measured residual resistivities of 21 crystals with 2 to 26% of vacancies or solutes. It gave 0.6 to 1.3 times the measured value, but 3.5 times for one nitride whose perfect crystal is unstable. It put in the right order all ten pairs that differ only in amount, and whose measured values differ by over 20%. None had interstitials or exchanged atoms, and none was of NiAl, TiN, Ru, Mo, Rh or Ir.", "doubts": ["Some of these results are doubtful; see the notes after them."], "results": {"r²SCAN": {"the residual resistivity, in µΩ·cm": 17.2, "the same from each cell alone, µΩ·cm": [14.9, 18.4, 18.3], "the same from η of 0.2 to 0.6 eV, µΩ·cm": 21.0, "the same for the perfect crystal, which should give zero, µΩ·cm": 0.2, "states at the Fermi level, per eV and atom": 0.34, "the perfect crystal's states there": 0.29}, "PBEsol": {"the residual resistivity, in µΩ·cm": 15.9, "the same from each cell alone, µΩ·cm": [13.9, 16.3, 17.4], "the same from η of 0.2 to 0.6 eV, µΩ·cm": 19.9, "the same for the perfect crystal, which should give zero, µΩ·cm": 0.3, "states at the Fermi level, per eV and atom": 0.36, "the perfect crystal's states there": 0.31}, "LDA": {"the residual resistivity, in µΩ·cm": 15.7, "the same from each cell alone, µΩ·cm": [13.7, 16.2, 17.3], "the same from η of 0.2 to 0.6 eV, µΩ·cm": 19.8, "the same for the perfect crystal, which should give zero, µΩ·cm": 0.3, "states at the Fermi level, per eV and atom": 0.37, "the perfect crystal's states there": 0.31}}, "the methods' range, as % of their mean": 9, "the resistivity over the number of defects for each 100 of all the sites, µΩ·cm": {"r²SCAN": 1.4, "PBEsol": 1.3, "LDA": 1.3}, "each element's rough share of the states at the Fermi level within the atoms' spheres, in r²SCAN, %": {"Sc": 26, "Al": 23, "Ti": 52}, "the relaxed cells, in PBEsol": {"density, g/cm³": 3.27, "the perfect crystal's density, g/cm³": 3.09, "swelling over the perfect crystal with as many sites, % by volume (unsure by 0.5 points or more)": -4.7, "the largest principal strain of any cell against the perfect crystal, at equal volumes, % (unsure by up to 2 points)": 0.2, "rms move of the atoms from their sites, Å": 0.04, "shortest and typical distance from an atom of the first element to the nearest of the second, Å": {"Ti–Ti": [3.96, 4.0], "Ti–Sc": [3.95, 3.99], "Ti–Al": [2.77, 2.79], "Sc–Sc": [3.95, 3.98], "Sc–Al": [2.8, 2.83], "Al–Al": [2.78, 2.8]}}, "the first cell": {"vectors, Å": [[0.002, 8.025, -12.04], [-0.002, 12.041, 8.028], [16.025, -0.001, -0.003]], "atoms, Å": [["Al", 16.02, 10.06, -10.0], ["Al", 2.04, 8.01, -10.0], ["Al", 2.02, 2.01, 0.02], ["Al", 16.02, 6.06, -1.99], ["Al", 2.01, 4.03, -2.01], ["Al", 2.03, 6.05, -4.02], ["Al", 16.01, 6.03, 2.01], ["Al", 1.99, 4.03, 2.05], ["Al", 1.99, 6.05, 0.01], ["Al", 16.02, 10.07, -6.05], ["Al", 2.05, 8.03, -6.03], ["Al", 2.02, 10.04, -8.02], ["Al", 16.02, 10.03, -1.96], ["Al", 2.01, 8.04, -2.0], ["Al", 2.03, 10.02, -4.01], ["Al", 16.02, 10.02, 1.95], ["Al", 2.01, 8.04, 2.01], ["Al", 2.0, 10.04, 0.0], ["Al", 16.01, 10.02, 6.03], ["Al", 2.05, 16.05, -6.02], ["Al", 2.03, 10.01, 4.0], ["Al", 16.0, 14.02, -6.04], ["Al", 1.99, 12.05, -6.05], ["Al", 2.01, 6.03, 4.02], ["Al", 16.01, 14.04, -1.96], ["Al", 2.02, 12.04, -1.96], ["Al", 2.03, 14.06, -4.0], ["Al", 16.01, 14.04, 1.95], ["Al", 2.01, 12.03, 1.96], ["Al", 2.0, 14.02, -0.01], ["Al", 16.02, 2.0, -2.01], ["Al", 2.01, 12.02, 6.03], ["Al", 2.0, 14.04, 3.99], ["Al", 16.02, 18.01, -1.98], ["Al", 2.01, 16.04, -1.99], ["Al", 2.03, 18.02, -4.0], ["Al", 16.02, 6.0, -6.05], ["Al", 1.99, 16.05, 1.98], ["Al", 2.02, 6.01, -8.03], ["Al", 4.04, 10.01, -10.0], ["Al", 6.05, 8.03, -10.02], ["Al", 6.08, 2.01, 0.01], ["Al", 4.02, 6.04, -2.03], ["Al", 6.07, 4.0, -2.01], ["Al", 6.03, 6.02, -4.03], ["Al", 4.02, 6.05, 2.04], ["Al", 6.07, 4.01, 2.02], ["Al", 6.05, 6.0, 0.01], ["Al", 4.03, 9.99, -6.03], ["Al", 6.01, 8.04, -6.04], ["Al", 6.06, 10.01, -8.03], ["Al", 4.01, 10.04, -2.0], ["Al", 6.01, 8.04, -2.03], ["Al", 6.02, 10.05, -4.02], ["Al", 4.02, 10.04, 2.01], ["Al", 6.04, 8.04, 2.06], ["Al", 6.02, 10.08, 0.0], ["Al", 4.04, 9.99, 6.02], ["Al", 6.02, 16.05, -6.04], ["Al", 6.05, 10.01, 4.02], ["Al", 4.03, 14.09, -6.03], ["Al", 6.07, 12.05, -6.02], ["Al", 6.05, 6.05, 4.02], ["Al", 4.01, 14.03, -2.0], ["Al", 6.03, 12.04, -2.0], ["Al", 6.02, 14.04, -4.03], ["Al", 4.02, 14.01, 1.98], ["Al", 6.04, 12.03, 2.0], ["Al", 6.02, 13.99, 0.0], ["Al", 4.05, 2.01, -2.0], ["Al", 6.08, 12.03, 6.02], ["Al", 6.07, 14.04, 4.02], ["Al", 4.02, 18.06, -2.0], ["Al", 6.0, 16.04, -2.04], ["Al", 6.03, 18.05, -4.02], ["Al", 4.03, 6.07, -6.02], ["Al", 6.05, 4.01, -6.01], ["Al", 6.03, 6.07, -8.03], ["Al", 8.02, 10.04, -10.03], ["Al", 9.96, 8.04, -10.04], ["Al", 9.97, 2.03, 0.01], ["Al", 8.01, 5.98, -2.01], ["Al", 9.98, 4.0, -1.98], ["Al", 9.99, 5.99, -4.02], ["Al", 8.03, 6.0, 2.04], ["Al", 10.0, 4.02, 2.02], ["Al", 10.0, 5.98, 0.02], ["Al", 8.02, 10.07, -6.05], ["Al", 9.99, 8.04, -6.06], ["Al", 9.98, 10.07, -8.04], ["Al", 8.02, 10.09, -2.01], ["Al", 10.01, 8.04, -2.01], ["Al", 10.01, 10.1, -4.03], ["Al", 8.02, 10.05, 2.03], ["Al", 10.0, 8.02, 2.06], ["Al", 10.0, 10.08, 0.0], ["Al", 8.02, 10.03, 6.0], ["Al", 10.03, 16.03, -6.05], ["Al", 9.99, 10.01, 4.02], ["Al", 8.04, 14.03, -6.04], ["Al", 10.01, 12.06, -6.03], ["Al", 10.02, 14.04, -8.02], ["Al", 8.03, 13.99, -2.02], ["Al", 10.02, 12.05, -2.01], ["Al", 10.04, 14.01, -4.03], ["Al", 8.02, 14.02, 2.02], ["Al", 9.99, 12.04, 1.99], ["Al", 10.03, 14.01, -0.02], ["Al", 8.02, 2.01, -2.0], ["Al", 9.96, 12.04, 6.03], ["Al", 9.95, 14.05, 4.02], ["Al", 8.01, 18.09, -2.01], ["Al", 10.05, 16.02, -2.01], ["Al", 10.01, 18.05, -4.02], ["Al", 8.01, 6.02, -6.04], ["Al", 9.99, 16.04, 1.98], ["Al", 10.0, 6.01, -8.04], ["Al", 11.98, 10.09, -10.03], ["Al", 14.0, 8.02, -10.03], ["Al", 13.99, 2.03, 0.02], ["Al", 12.0, 5.99, -1.98], ["Al", 13.99, 4.02, -1.98], ["Al", 14.01, 6.02, -4.02], ["Al", 12.0, 6.0, 2.03], ["Al", 13.99, 4.04, 2.03], ["Al", 14.0, 6.03, 0.02], ["Al", 12.0, 10.09, -6.03], ["Al", 14.0, 8.04, -6.03], ["Al", 14.0, 10.09, -8.03], ["Al", 12.01, 10.09, -2.0], ["Al", 14.02, 8.04, -1.98], ["Al", 13.99, 10.07, -4.01], ["Al", 12.0, 10.04, 2.01], ["Al", 14.0, 8.02, 2.0], ["Al", 14.02, 10.05, 0.0], ["Al", 11.98, 9.99, 6.02], ["Al", 13.95, 16.03, -6.02], ["Al", 13.97, 10.01, 4.0], ["Al", 12.0, 14.03, -6.03], ["Al", 13.98, 12.06, -6.04], ["Al", 13.98, 14.03, -8.03], ["Al", 12.01, 14.03, -2.0], ["Al", 13.99, 12.05, -1.98], ["Al", 13.96, 14.03, -4.01], ["Al", 12.0, 14.04, 1.95], ["Al", 14.0, 12.04, 1.95], ["Al", 14.0, 14.04, -0.02], ["Al", 11.98, 2.03, -1.98], ["Al", 14.0, 12.03, 6.03], ["Al", 14.01, 14.04, 3.99], ["Al", 12.0, 18.01, -2.01], ["Al", 13.98, 16.02, -1.98], ["Al", 13.98, 18.02, -4.0], ["Al", 12.0, 5.99, -6.06], ["Al", 14.01, 16.03, 1.95], ["Al", 14.0, 5.97, -8.04], ["Sc", 16.02, 8.01, -12.01], ["Sc", 16.02, 4.02, -4.02], ["Sc", 0.0, 4.02, 0.01], ["Sc", 16.01, 8.02, -8.03], ["Sc", 16.01, 8.05, -4.03], ["Sc", 16.0, 8.03, 4.02], ["Sc", 0.0, 12.06, -3.99], ["Sc", 16.01, 12.01, 3.99], ["Sc", 16.0, 16.01, -4.02], ["Sc", 4.04, 12.04, 8.02], ["Sc", 4.02, 4.0, -4.04], ["Sc", 4.03, 4.02, 0.02], ["Sc", 4.05, 8.03, 0.01], ["Sc", 4.05, 12.04, -8.01], ["Sc", 4.01, 12.04, -4.04], ["Sc", 4.03, 12.03, 4.02], ["Sc", 4.04, 16.05, 0.02], ["Sc", 8.03, 8.05, -4.01], ["Sc", 8.02, 8.04, 0.0], ["Sc", 8.03, 16.03, -4.01], ["Sc", 8.0, 16.03, -0.04], ["Sc", 11.99, 8.03, -12.03], ["Sc", 12.0, 3.99, -4.03], ["Sc", 12.0, 8.05, -8.05], ["Sc", 11.99, 8.03, -4.02], ["Sc", 11.98, 8.03, 0.01], ["Sc", 11.99, 12.06, 4.02], ["Ti", 16.01, 8.02, 0.01], ["Ti", 0.0, 12.06, -8.02], ["Ti", 16.02, 12.03, -0.01], ["Ti", 0.01, 16.05, -0.01], ["Ti", 4.03, 8.03, -8.04], ["Ti", 4.03, 8.05, -4.01], ["Ti", 4.02, 8.04, 4.0], ["Ti", 4.02, 12.03, 0.0], ["Ti", 4.03, 16.04, -4.0], ["Ti", 8.02, 20.04, -4.01], ["Ti", 8.02, 4.02, -4.05], ["Ti", 8.0, 4.03, 0.02], ["Ti", 8.04, 8.02, -8.03], ["Ti", 8.03, 8.02, 4.02], ["Ti", 8.01, 12.05, -8.01], ["Ti", 8.01, 12.05, -4.04], ["Ti", 8.02, 12.04, 0.0], ["Ti", 8.02, 12.03, 4.02], ["Ti", 12.0, 4.02, 0.01], ["Ti", 12.0, 8.03, 3.99], ["Ti", 11.99, 12.04, -8.04], ["Ti", 12.02, 12.04, -4.02], ["Ti", 12.0, 12.03, 0.02], ["Ti", 11.99, 16.04, -4.02], ["Ti", 11.98, 16.04, 0.0]]}, "notes_on_the_results": {"doubts": ["In r²SCAN, PBEsol and LDA a higher range of η moves the value by over 20%."]}, "run_times": ["relaxations with the learned potential PET-MAD, and not DFT, 4 runs (208 atoms): 27 to 47 s each on 4 vCPUs (AMD EPYC, Intel Xeon).", "PBEsol relaxation, in VASP, 4 runs (208 atoms): 578 to 1,308 s each on 32 vCPUs (AMD EPYC).", "r²SCAN single point with optical matrix elements, in VASP, 6 runs (208 atoms): 1,644 to 4,584 s each on 32 vCPUs (AMD EPYC, Intel Xeon).", "PBEsol single point with optical matrix elements, in VASP, 6 runs (208 atoms): 1,026 to 2,445 s each on 32 vCPUs (AMD EPYC, Intel Xeon).", "LDA single point with optical matrix elements, in VASP, 6 runs (208 atoms): 1,253 to 1,907 s each on 32 vCPUs (AMD EPYC, Intel Xeon)."]}